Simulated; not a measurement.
{"series": "A metal's adatom takes a ligand from the terrace and desorbs (the metal and its face: Cu on Cu(111); the element that it takes: F; its other ligands, which are O atoms: 0; the atoms of that element on the cell's terrace: 1)", "what_changes": "the atoms of that element that it already has", "about": "These values are gathered from the members' own records, and the series may have further members that aren't given here. A pair of members is compared in the methods that have both. The methods disagree on it if two put it in opposite orders, each by more than any stated margin, and it's otherwise too close to tell if one is within that margin. Signs are counted likewise. A percentage is null where the mean size is within the margin. Agreement between methods doesn't show that they're right.", "quantities": [{"quantity": "the barrier to the ligand's uptake, from the lowest earlier minimum, in eV", "methods_and_checks": ["Plane-wave PAW DFT on slabs in the DFT code, with no zero-point terms. A learned potential proposed the structures, r²SCAN+rVV10 converged them, and any other method is a single point on those. This sort of step hasn't been checked against measurements. In a related check of 14 measured bonds of H, O, Cl and I atoms to metals, r²SCAN+rVV10 overbound by a mean 12% (28% in the four with a halogen), where RPBE erred by 5%. RPBE has no dispersion term, so can put a state that dispersion binds, as it does a large adsorbed molecule, far too high. The methods' agreement is therefore also counted without it. Each member's path starts from just one arrangement. So a difference of several tenths of an eV, or as much as a barrier itself, may only reflect the side from which the ligand comes, or a missed path."], "members": [{"member": "0", "r²SCAN+rVV10": 0.16, "rev-vdW-DF2": 0.13, "RPBE": 0.1}, {"member": "1", "note": "Its own record lists a doubt. The barrier counts from before a move of 2.5 Å to the path's start, whose own saddle wasn't located. ", "r²SCAN+rVV10": 0.26, "rev-vdW-DF2": 0.22, "RPBE": 0.21}], "agreement": {"margin": 0.03, "all methods but RPBE": {"on_each_member's_sign": {"agree": 2, "disagree": 0}, "on_each_pair's_order": {"agree": 1, "disagree": 0}}, "all methods": {"on_each_member's_sign": {"agree": 2, "disagree": 0}, "on_each_pair's_order": {"agree": 1, "disagree": 0}}, "rev-vdW-DF2 against r²SCAN+rVV10": {"on_each_member's_sign": {"agree": 2, "disagree": 0}, "on_each_pair's_order": {"agree": 1, "disagree": 0}, "mean_difference": -0.035, "mean_absolute_difference_as_percent_of_the_mean_size": 16.7, "mean_absolute_difference_in_changes_between_members_as_percent_of_their_mean_size": 10.0}, "RPBE against r²SCAN+rVV10": {"on_each_member's_sign": {"agree": 2, "disagree": 0}, "on_each_pair's_order": {"agree": 1, "disagree": 0}, "mean_difference": -0.055, "mean_absolute_difference_as_percent_of_the_mean_size": 26.2, "mean_absolute_difference_in_changes_between_members_as_percent_of_their_mean_size": 10.0}}}, {"quantity": "the reaction energy of the ligand's uptake, to the lowest adsorbed product found, in eV", "methods_and_checks": ["Plane-wave PAW DFT on slabs in the DFT code, with no zero-point terms. A learned potential proposed the structures, r²SCAN+rVV10 converged them, and any other method is a single point on those. This sort of step hasn't been checked against measurements. In a related check of 14 measured bonds of H, O, Cl and I atoms to metals, r²SCAN+rVV10 overbound by a mean 12% (28% in the four with a halogen), where RPBE erred by 5%. RPBE has no dispersion term, so can put a state that dispersion binds, as it does a large adsorbed molecule, far too high. The methods' agreement is therefore also counted without it."], "members": [{"member": "0", "r²SCAN+rVV10": -0.02, "rev-vdW-DF2": -0.06, "RPBE": -0.15}, {"member": "1", "note": "Its own record lists a doubt.", "r²SCAN+rVV10": -0.32, "rev-vdW-DF2": -0.37, "RPBE": -0.44}], "agreement": {"margin": 0.03, "all methods but RPBE": {"on_each_member's_sign": {"agree": 1, "disagree": 0, "too_close_to_tell": 1}, "on_each_pair's_order": {"agree": 1, "disagree": 0}}, "all methods": {"on_each_member's_sign": {"agree": 1, "disagree": 0, "too_close_to_tell": 1}, "on_each_pair's_order": {"agree": 1, "disagree": 0}}, "rev-vdW-DF2 against r²SCAN+rVV10": {"on_each_member's_sign": {"agree": 1, "disagree": 0, "too_close_to_tell": 1}, "on_each_pair's_order": {"agree": 1, "disagree": 0}, "mean_difference": -0.045, "mean_absolute_difference_as_percent_of_the_mean_size": 26.5, "mean_absolute_difference_in_changes_between_members_as_percent_of_their_mean_size": 3.3}, "RPBE against r²SCAN+rVV10": {"on_each_member's_sign": {"agree": 1, "disagree": 0, "too_close_to_tell": 1}, "on_each_pair's_order": {"agree": 1, "disagree": 0}, "mean_difference": -0.125, "mean_absolute_difference_as_percent_of_the_mean_size": 73.5, "mean_absolute_difference_in_changes_between_members_as_percent_of_their_mean_size": 3.3}}}, {"quantity": "the desorption energy of the lowest adsorbed product found, in eV", "methods_and_checks": ["Plane-wave PAW DFT on slabs in the DFT code, with no zero-point terms. A learned potential proposed the structures, r²SCAN+rVV10 converged them, and any other method is a single point on those. This sort of step hasn't been checked against measurements. In a related check of 14 measured bonds of H, O, Cl and I atoms to metals, r²SCAN+rVV10 overbound by a mean 12% (28% in the four with a halogen), where RPBE erred by 5%. RPBE has no dispersion term, so can put a state that dispersion binds, as it does a large adsorbed molecule, far too high. The methods' agreement is therefore also counted without it."], "members": [{"member": "0", "r²SCAN+rVV10": 2.9, "rev-vdW-DF2": 2.37, "RPBE": 1.71}, {"member": "1", "note": "Its own record lists a doubt.", "r²SCAN+rVV10": 3.16, "rev-vdW-DF2": 2.76, "RPBE": 1.88}], "agreement": {"margin": 0.03, "all methods but RPBE": {"on_each_member's_sign": {"agree": 2, "disagree": 0}, "on_each_pair's_order": {"agree": 1, "disagree": 0}}, "all methods": {"on_each_member's_sign": {"agree": 2, "disagree": 0}, "on_each_pair's_order": {"agree": 1, "disagree": 0}}, "rev-vdW-DF2 against r²SCAN+rVV10": {"on_each_member's_sign": {"agree": 2, "disagree": 0}, "on_each_pair's_order": {"agree": 1, "disagree": 0}, "mean_difference": -0.465, "mean_absolute_difference_as_percent_of_the_mean_size": 15.3, "mean_absolute_difference_in_changes_between_members_as_percent_of_their_mean_size": 50.0}, "RPBE against r²SCAN+rVV10": {"on_each_member's_sign": {"agree": 2, "disagree": 0}, "on_each_pair's_order": {"agree": 1, "disagree": 0}, "mean_difference": -1.24, "mean_absolute_difference_as_percent_of_the_mean_size": 40.8, "mean_absolute_difference_in_changes_between_members_as_percent_of_their_mean_size": 34.6}}}, {"quantity": "the reaction energy, to the product in the gas, in eV", "methods_and_checks": ["Plane-wave PAW DFT on slabs in the DFT code, with no zero-point terms. A learned potential proposed the structures, r²SCAN+rVV10 converged them, and any other method is a single point on those. This sort of step hasn't been checked against measurements. In a related check of 14 measured bonds of H, O, Cl and I atoms to metals, r²SCAN+rVV10 overbound by a mean 12% (28% in the four with a halogen), where RPBE erred by 5%. RPBE has no dispersion term, so can put a state that dispersion binds, as it does a large adsorbed molecule, far too high. The methods' agreement is therefore also counted without it."], "members": [{"member": "0", "r²SCAN+rVV10": 2.88, "rev-vdW-DF2": 2.31, "RPBE": 1.56}, {"member": "1", "note": "Its own record lists a doubt.", "r²SCAN+rVV10": 2.84, "rev-vdW-DF2": 2.39, "RPBE": 1.44}], "agreement": {"margin": 0.03, "all methods but RPBE": {"on_each_member's_sign": {"agree": 2, "disagree": 0}, "on_each_pair's_order": {"agree": 0, "disagree": 1}}, "all methods": {"on_each_member's_sign": {"agree": 2, "disagree": 0}, "on_each_pair's_order": {"agree": 0, "disagree": 1}}, "rev-vdW-DF2 against r²SCAN+rVV10": {"on_each_member's_sign": {"agree": 2, "disagree": 0}, "on_each_pair's_order": {"agree": 0, "disagree": 1}, "mean_difference": -0.51, "mean_absolute_difference_as_percent_of_the_mean_size": 17.8, "mean_absolute_difference_in_changes_between_members_as_percent_of_their_mean_size": 300.0}, "RPBE against r²SCAN+rVV10": {"on_each_member's_sign": {"agree": 2, "disagree": 0}, "on_each_pair's_order": {"agree": 1, "disagree": 0}, "mean_difference": -1.36, "mean_absolute_difference_as_percent_of_the_mean_size": 47.6, "mean_absolute_difference_in_changes_between_members_as_percent_of_their_mean_size": 200.0}}}]}